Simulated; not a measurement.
{"formula": "PdPt", "space_group": "P4/mmm", "property": "electric field gradients and quadrupole couplings", "method": {"name": "r²SCAN", "program": "our DFT code", "known_error": "These runs use our DFT code's usual PAW data, as the ground state did."}, "notes": ["The gradients are for atoms at rest. Vzz is the tensor's principal value of largest size. A coupling is the size of eQVzz/h, for the isotope's tabulated quadrupole moment Q (Stone, IAEA, INDC(NDS)-0833, 2021).", "Spin–orbit coupling is left out, which can move the gradients at and beside Pt. In our tests it moved some heavy elements' by next to nothing, and Bi's in Bi₂Se₃ by over half.", "We haven't compared a gradient at Pt with measurement, so the known error doesn't cover it.", "The gradients are those of the magnetic state, whose order, uneven filling of the orbitals or slight distortion can give a site a gradient or an asymmetry that the structure's symmetry forbids. Where it makes a site's atoms differ, the largest is given. An NQR line leaves out the hyperfine field of that order, which would split it."], "caution": "Some of these results are doubtful; see the notes after them.", "values": {"sites": {"Pd": {"Vzz_1e21_V_per_m2": 1.59, "asymmetry": 0.0, "isotope": "105Pd", "quadrupole_coupling_size_MHz": 25.4, "highest_NQR_line_MHz": 7.62}, "Pt": {"Vzz_1e21_V_per_m2": -0.36, "asymmetry": 0.0, "Vzz_axis": "along c"}}}, "structure": {"cell": {"a": 2.769, "c": 3.933}, "sites": [["Pd", "1a", 0, 0, 0], ["Pt", "1d", 0.5, 0.5, 0.5]], "relaxed_in": "r²SCAN", "starting_structure": "a calculated one from the Alexandria database"}, "ground_state": {"method": "r²SCAN", "program": "our DFT code", "energy_above_hull_meV_per_atom": 8, "magnetic_order": "ferromagnetic", "kind_of_order_is_decided_in_this_method": false}, "notes_on_the_results": {"notes": ["By Löwdin's projections in our DFT code, Pt's d orbitals hold 8.95 electrons, and dxy + dx²−y² − (dxz + dyz)/2 − dz² is −0.05, with z along the axis of Vzz. These counts move charge from anions to cations, so they compare only between sites with like neighbours, and to about 0.03 electron. A positive imbalance makes Vzz more positive, but uneven p orbitals, which aren't counted, often outweigh it.", "The gradient at Pd and Pt is what is left of large parts that cancel. In our repeats of gradients over 0.3 × 10²¹ V/m² that passed our other checks, our DFT code's and VASP's sizes differed by over a quarter at 3 of 36 sites of Pd.", "At Pd, a coarser mesh of k-points may change the gradient by up to a quarter, or by 0.04 × 10²¹ V/m² where it is small.", "The remaining notes are on the crystal's structure and ground state.", "The crystal lies 8 meV per atom above another structure of this formula, one from the Materials Project in space group R-3m.", "The magnetic order is undecided, since the lowest states are too close to rank with confidence. DFT often gives a metal weak moments that the real one lacks, so this one's may not be real.", "The moments vanish in a run with spin–orbit coupling, so the magnetic order that is given may exist only without it."]}, "run_times": {"this_property": ["Our DFT code, r²SCAN single point with electric field gradients (2 atoms, 32,000 k-points, spin-polarised): 3.8 min on 4 vCPUs (Intel Xeon).", "Our DFT code, r²SCAN single point with electric field gradients on a coarser k-mesh as a check (2 atoms, 12,348 k-points, spin-polarised): 34 s on 4 vCPUs (Intel Xeon).", "Our DFT code, r²SCAN single point (2 atoms, 6,936 k-points, spin-polarised): 46 s on 4 vCPUs (Intel Xeon).", "Together these used 20 vCPU-minutes."]}}